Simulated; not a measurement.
{"formula": "Ti3IrO", "space_group": "Cmcm", "property": "Mössbauer parameters", "of": {"nucleus": "193Ir"}, "method": {"name": "r²SCAN", "program": "dft", "known_error": "These runs use's own PAW data, which differ from the ground state's."}, "notes": ["Spin–orbit coupling is left out, which can move the gradients at and beside Ir. In our tests it moved some heavy elements' by next to nothing, and Bi's in Bi₂Se₃ by over half."], "structure": {"cell": {"a": 2.993, "b": 10.837, "c": 8.277}, "sites": [["Ti", "4c", 0, 0.0438, 0.25], ["Ti", "8f", 0, 0.3689, 0.0515], ["Ir", "4c", 0, 0.7458, 0.25], ["O", "4a", 0, 0, 0]], "relaxed_in": "r²SCAN", "starting_structure": "a calculated one from the Open Quantum Materials Database"}, "values": {"sites": {"Ir": {"isomer_shift_mm_per_s": 2.0, "quadrupole_splitting_mm_per_s": 3.81, "Vzz_1e21_V_per_m2": 23.1, "asymmetry": 0.67, "Vzz_axis": "along a"}}}, "ground_state": {"method": "r²SCAN", "program": "dft", "energy_above_hull_meV_per_atom": 0, "magnetic_order": "none"}, "notes_on_the_results": {"notes": ["The parameters are for atoms at rest. Velocities are for the γ ray of 73 keV. The splitting has the sign of eQVzz, for the ground level's tabulated quadrupole moment Q of +751 mb (Stone, IAEA, INDC(NDS)-0833, 2021).", "By Löwdin's projections in the DFT code, Ir's d orbitals hold 7.95 electrons, and dxy + dx²−y² − (dxz + dyz)/2 − dz² is +0.04, with z along the axis of Vzz. These counts move charge from anions to cations, so they compare only between sites with like neighbours, and to about 0.03 electron. A positive imbalance makes Vzz more positive, but uneven p orbitals, which aren't counted, often outweigh it.", "The isomer shift is against Ir metal, from the density at the nucleus by a straight line that is fitted to the measured shifts of 7 sites. So few sites make the known error itself unsure, and five of them are complex ions, which we calculated in salts of our own choice."]}, "run_times": {"this_property": ["r²SCAN single point with electric field gradients (10 atoms, 2,916 k-points): 85 s on 4 vCPUs (Intel Xeon).", "r²SCAN single point with electric field gradients on a coarser k-mesh as a check (10 atoms, 1,470 k-points): 1.7 min on 4 vCPUs (Intel Xeon).", "r²SCAN single point (10 atoms, 648 k-points): 27 s on 4 vCPUs (AMD EPYC).", "Together these used 14 vCPU-minutes."]}}